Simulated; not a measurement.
{"series": "Li through openings in monolayer GaSe", "what_changes": "the opening", "about": "These values are gathered from the members' own records, and the series may have further members that aren't given here. A pair of members is compared in the methods that have both. The methods disagree on it if two put it in opposite orders, each by more than any stated margin, and it's otherwise too close to tell if one is within that margin. Signs are counted likewise. A percentage is null where the mean size is within the margin. Agreement between methods doesn't show that they're right.", "quantities": [{"quantity": "the barrier for one neutral atom to pass through, from where it lands on the upper face (0 where it falls into the opening; a low one can hide a deep trap, as it leaves out the energy to get away), in eV", "methods_and_checks": ["Plane-wave PAW DFT in our DFT code, on a neutral, free-standing sheet. r²SCAN+rVV10 (in TaS₂ and NbS₂, rev-vdW-DF2) relaxed the minima and paths, which the learned potential PET-MAD-S 1.6 proposed, and the other functionals are single points at its structures. The barriers are unchecked, as we found no measured one for a metal's passage through a known opening. Against related measurements, mostly on supported sheets or bulk crystals, r²SCAN+rVV10 missed two of our marks. Taking a top under the free atom's energy plus 0.3 eV as passable, it gave 4 of 5 reported outcomes (3 of them inferred with DFT's help), but not the only one that was blocked, Au at bilayer silica. For K on graphene it gave a binding 46% (0.46 eV) stronger, and a height just over 7% lower, than those on graphite, against marks of 25% and 7%. It met our marks on 6 bond lengths in graphene's holes (1.2% off on average; 4 are EXAFS fits of N-doped carbon powders) and on adatoms' sites and magnetism (5 of 6 right, but not Co's site). The search can miss a lower path or minimum. A second one, with other random starts and twice the effort, moved 5 of 58 random cases' barriers by over 0.1 eV: one down by 0.4 eV (53%), and four up by 8 to 14%. Another learned potential led DFT to a barrier over 0.1 eV lower in 2 of 27 (by 4 to 5%), and to such a deeper minimum in 1 of 28 (by 7% of its binding). Cells about twice as large moved 10 barriers by 0.05 eV on average (1.5% of their mean, but 45% of the smallest), and their binding energies by up to 7%, though the cases that depend most on the k-mesh weren't among them. In 4 cases VASP, on the same structures, differed by up to 0.02 eV in the barrier (at most 8%) and up to 0.13 eV in the binding energy (29% of that one)."], "members": [{"member": "no defect", "note": "The finer k-mesh moved r²SCAN+rVV10's binding energy from 1.16 to 0.99 eV, so it probably depends on the cell's size too. On that mesh the guest leaves a band partly filled, which at this coverage costs an energy that a lone atom wouldn't pay.", "r²SCAN+rVV10": 0.96, "HSE06+rVV10": 0.91, "rev-vdW-DF2": 1.12, "RPBE": 1.03}, {"member": "one Se vacancy in the upper face", "r²SCAN+rVV10": 1.08, "HSE06+rVV10": 1.07, "rev-vdW-DF2": 0.93, "RPBE": 0.93}], "agreement": {"margin": 0.1, "all methods": {"on_each_member's_sign": {"agree": 2, "disagree": 0}, "on_each_pair's_order": {"agree": 0, "disagree": 1}}, "HSE06+rVV10 against r²SCAN+rVV10": {"on_each_member's_sign": {"agree": 2, "disagree": 0}, "on_each_pair's_order": {"agree": 1, "disagree": 0}, "mean_difference": -0.03, "mean_absolute_difference_as_percent_of_the_mean_size": 2.9, "mean_absolute_difference_in_changes_between_members_as_percent_of_their_mean_size": 33.3}, "rev-vdW-DF2 against r²SCAN+rVV10": {"on_each_member's_sign": {"agree": 2, "disagree": 0}, "on_each_pair's_order": {"agree": 0, "disagree": 1}, "mean_difference": 0.005, "mean_absolute_difference_as_percent_of_the_mean_size": 15.2, "mean_absolute_difference_in_changes_between_members_as_percent_of_their_mean_size": 258.3}, "RPBE against r²SCAN+rVV10": {"on_each_member's_sign": {"agree": 2, "disagree": 0}, "on_each_pair's_order": {"agree": 0, "disagree": 0, "too_close_to_tell": 1}, "mean_difference": -0.04, "mean_absolute_difference_as_percent_of_the_mean_size": 10.8, "mean_absolute_difference_in_changes_between_members_as_percent_of_their_mean_size": 183.3}}}, {"quantity": "the atom's binding energy in the deepest minimum that was found at the opening with the sheet's atoms in their places, from the free atom (positive where it binds), in eV", "methods_and_checks": ["Plane-wave PAW DFT in our DFT code, on a neutral, free-standing sheet. r²SCAN+rVV10 (in TaS₂ and NbS₂, rev-vdW-DF2) relaxed the minima and paths, which the learned potential PET-MAD-S 1.6 proposed, and the other functionals are single points at its structures. The barriers are unchecked, as we found no measured one for a metal's passage through a known opening. Against related measurements, mostly on supported sheets or bulk crystals, r²SCAN+rVV10 missed two of our marks. Taking a top under the free atom's energy plus 0.3 eV as passable, it gave 4 of 5 reported outcomes (3 of them inferred with DFT's help), but not the only one that was blocked, Au at bilayer silica. For K on graphene it gave a binding 46% (0.46 eV) stronger, and a height just over 7% lower, than those on graphite, against marks of 25% and 7%. It met our marks on 6 bond lengths in graphene's holes (1.2% off on average; 4 are EXAFS fits of N-doped carbon powders) and on adatoms' sites and magnetism (5 of 6 right, but not Co's site). The search can miss a lower path or minimum. A second one, with other random starts and twice the effort, moved 5 of 58 random cases' barriers by over 0.1 eV: one down by 0.4 eV (53%), and four up by 8 to 14%. Another learned potential led DFT to a barrier over 0.1 eV lower in 2 of 27 (by 4 to 5%), and to such a deeper minimum in 1 of 28 (by 7% of its binding). Cells about twice as large moved 10 barriers by 0.05 eV on average (1.5% of their mean, but 45% of the smallest), and their binding energies by up to 7%, though the cases that depend most on the k-mesh weren't among them. In 4 cases VASP, on the same structures, differed by up to 0.02 eV in the barrier (at most 8%) and up to 0.13 eV in the binding energy (29% of that one)."], "members": [{"member": "no defect", "note": "The finer k-mesh moved r²SCAN+rVV10's binding energy from 1.16 to 0.99 eV, so it probably depends on the cell's size too. On that mesh the guest leaves a band partly filled, which at this coverage costs an energy that a lone atom wouldn't pay.", "r²SCAN+rVV10": 0.99, "HSE06+rVV10": 0.92, "rev-vdW-DF2": 1.21, "RPBE": 0.89}, {"member": "one Se vacancy in the upper face", "note": "In r²SCAN+rVV10 a minimum away from the opening lies 0.07 eV deeper.", "r²SCAN+rVV10": 2.21, "HSE06+rVV10": 2.14, "rev-vdW-DF2": 2.09, "RPBE": 1.82}], "agreement": {"margin": 0.1, "all methods": {"on_each_member's_sign": {"agree": 2, "disagree": 0}, "on_each_pair's_order": {"agree": 1, "disagree": 0}}, "HSE06+rVV10 against r²SCAN+rVV10": {"on_each_member's_sign": {"agree": 2, "disagree": 0}, "on_each_pair's_order": {"agree": 1, "disagree": 0}, "mean_difference": -0.07, "mean_absolute_difference_as_percent_of_the_mean_size": 4.4, "mean_absolute_difference_in_changes_between_members_as_percent_of_their_mean_size": 0.0}, "rev-vdW-DF2 against r²SCAN+rVV10": {"on_each_member's_sign": {"agree": 2, "disagree": 0}, "on_each_pair's_order": {"agree": 1, "disagree": 0}, "mean_difference": 0.05, "mean_absolute_difference_as_percent_of_the_mean_size": 10.6, "mean_absolute_difference_in_changes_between_members_as_percent_of_their_mean_size": 27.9}, "RPBE against r²SCAN+rVV10": {"on_each_member's_sign": {"agree": 2, "disagree": 0}, "on_each_pair's_order": {"agree": 1, "disagree": 0}, "mean_difference": -0.245, "mean_absolute_difference_as_percent_of_the_mean_size": 15.3, "mean_absolute_difference_in_changes_between_members_as_percent_of_their_mean_size": 23.8}}}]}